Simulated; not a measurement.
{"formula": "CaMg6ZnO8", "space_group": "P4/mmm", "property": "lattice thermal conductivity", "of": {"temperature_K": 600}, "method": {"name": "the phonons' Boltzmann equation with three-phonon, four-phonon and isotope scattering, and wave-like tunnelling between branches, on forces from r²SCAN", "program": "The DFT code, phono3py 4.13 and FourPhonon 1.3, with our own scripts for the force constants", "known_error": "In our test of r²SCAN near 300 K on 7 crystals with such strongly damped phonons, it was typically a factor of 1.4 from the measured value, and mostly too low."}, "notes": ["Ca and Mg are ordered here on sites with like surroundings, over which a real sample may mix them at random. The conductivity is the ordered model's. Scattering by disorder is left out, so the disordered alloy's may be several times lower, above all where it mixes unlike masses.", "The conductivity is a mean over directions, for the perfect lattice as it is at 0 K, whether or not that survives to this temperature.", "The force constants were fitted to the forces in 68 randomly displaced supercells, with Born charges found by perturbation theory with r²SCAN.", "The strongest bonds set the cubic forces' share, which says little of a loosely held atom.", "The carriers' medians are weighted by the heat that each mode carries, and that of the free path needn't be the product of the other two. These medians follow whichever modes still carry the heat, so more scattering can raise them.", "Branches are counted from the lowest at each wavevector.", "The phonons' mesh has 405 wavevectors, and a listed mode's share of the heat is that of all its equivalent wavevectors together. The modes nearest Γ also stand for the longer waves that the mesh misses, so their shares, and those of the lowest frequencies, depend on the mesh. The four-phonon rates are sampled at random, so the lifetime and share of a mode that is scattered mostly that way can be far off.", "Tunnelling between branches is in the conductivity, and is left out of the shares of the heat and of the medians.", "This cell is nearly made up of copies of a smaller one, whose branches it folds together, so tunnelling's share isn't settled. In our test, on structures that a learned potential relaxed and with its forces, practically pure MgO, Si and AlN in cells of 16 to 64 atoms got 11 to 25% less conductivity than in their own cells, and up to 22% of it counted as tunnelling, against under 1%.", "An element's sites are numbered in the order in which the structure lists them.", "Wavevectors q are in the reciprocal axes of the conventional cell.", "The remaining notes are on the crystal's structure and ground state.", "The gap in r²SCAN is typically 20 to 30% too narrow, by our tests."], "caution": "Some of these results are doubtful; see the notes after them.", "values": {"conductivity_W_per_m_K": 4.7, "conductivity_by_axis_W_per_m_K": {"a": 5.2, "b": 5.2, "c": 3.9}, "isotopically_pure_conductivity_W_per_m_K": 4.8, "conductivity_in_100_nm_grains_W_per_m_K": 3.5, "conductivity_by_axis_within_one_100_nm_grain_W_per_m_K": {"a": 3.8, "b": 3.8, "c": 3.0}, "frequency_below_which_heat_is_carried_in_100_nm_grains_cm-1": {"50%": 119, "90%": 418}, "percent_of_heat_by_the_lowest_three_branches_in_100_nm_grains": 56, "lattice_thermal_diffusivity_mm2_per_s": 1.2, "isochoric_heat_capacity_MJ_per_m3_K": 3.87, "heat_carriers": {"median_free_path_nm": 21, "median_speed_km_per_s": 5.3, "median_lifetime_ps": 3.8, "percent_of_heat_capacity_that_carries_half_the_heat": 0.22}, "frequency_below_which_heat_is_carried_cm-1": {"50%": 71, "90%": 357}, "percent_of_heat_by_frequency_cm-1": {"0 to 50": 33, "50 to 100": 25, "100 to 150": 13, "150 to 200": 5, "200 to 250": 7, "250 to 300": 3, "300 to 350": 4, "350 to 400": 3, "400 to 450": 3, "over 450": 4}, "percent_of_heat_by_branch": {"1": 21, "2": 39, "3": 10, "4": 2, "5": 2, "6": 2, "7 to 48": 23}, "modes_that_carry_the_most_heat": [{"branch": 2, "at": "q = (1/9, 0, 0)", "equivalent_wavevectors": 4, "frequency_cm-1": 48, "speed_km_per_s": 5.5, "lifetime_ps": 34, "percent_of_heat": 13.5}, {"branch": 1, "at": "q = (1/9, 0, 0)", "equivalent_wavevectors": 4, "frequency_cm-1": 47, "speed_km_per_s": 5.3, "lifetime_ps": 30, "percent_of_heat": 11.5}, {"branch": 2, "at": "q = (1/9, 0, 1/5)", "equivalent_wavevectors": 8, "frequency_cm-1": 64, "speed_km_per_s": 5.3, "lifetime_ps": 13, "percent_of_heat": 7.8}, {"branch": 2, "at": "q = (1/9, 1/9, 0)", "equivalent_wavevectors": 4, "frequency_cm-1": 68, "speed_km_per_s": 5.5, "lifetime_ps": 14, "percent_of_heat": 4.9}, {"branch": 1, "at": "q = (0, 0, 1/5)", "equivalent_wavevectors": 2, "frequency_cm-1": 44, "speed_km_per_s": 5.5, "lifetime_ps": 23, "percent_of_heat": 4.1}, {"branch": 2, "at": "q = (0, 0, 1/5)", "equivalent_wavevectors": 2, "frequency_cm-1": 44, "speed_km_per_s": 5.5, "lifetime_ps": 23, "percent_of_heat": 4.1}, {"branch": 3, "at": "q = (1/9, 0, 1/5)", "equivalent_wavevectors": 8, "frequency_cm-1": 100, "speed_km_per_s": 7.9, "lifetime_ps": 2.3, "percent_of_heat": 3.1}, {"branch": 2, "at": "q = (2/9, 1/9, 0)", "equivalent_wavevectors": 8, "frequency_cm-1": 104, "speed_km_per_s": 4.6, "lifetime_ps": 4.7, "percent_of_heat": 1.7}], "heat_capacity_weighted_anharmonic_linewidth_percent_of_frequency": 7.0, "that_linewidth_without_four_phonon_scattering_percent": 4.2, "cubic_forces_at_classical_thermal_displacements_percent_of_harmonic": 18, "four_phonon_percent_of_heat_carrying_phonons_scattering": 17, "tunnelling_percent_of_conductivity": null}, "structure": {"cell": {"a": 4.323, "c": 8.563}, "sites": [["Ca", "1a", 0, 0, 0], ["Mg", "1b", 0, 0, 0.5], ["Mg", "1d", 0.5, 0.5, 0.5], ["Mg", "4i", 0, 0.5, 0.2562], ["Zn", "1c", 0.5, 0.5, 0], ["O", "2e", 0, 0.5, 0.5], ["O", "2f", 0, 0.5, 0], ["O", "2g", 0, 0, 0.2647], ["O", "2h", 0.5, 0.5, 0.2532]], "relaxed_in": "r²SCAN", "starting_structure": "a calculated one from the Alexandria database"}, "ground_state": {"method": "r²SCAN", "program": "dft", "energy_above_hull_meV_per_atom": 84, "magnetic_order": "none"}, "notes_on_the_results": {"notes": ["The conductivity would be 21% higher without four-phonon scattering, and unchanged in the relaxation-time approximation.", "Our own correction for the longest sound waves, which phono3py's mesh samples poorly, gives 17% of the conductivity.", "The grains' walls are taken to scatter every phonon. The conductivity in grains includes 1.1 W/(m K) of tunnelling, which was calculated again with the walls' scattering added to the modes' widths. The values by axis within one grain include tunnelling.", "Tunnelling isn't calculated again for the mean values without four-phonon scattering and with one isotope of each element, but is held at 1.1 W/(m K).", "By the fitted force constants, the lowest optical mode at Γ is 143 cm⁻¹, moving the atoms mostly perpendicular to c, with 65% of its kinetic energy on Zn, 18% on Mg and 12% on O; and the lowest mode of the waves that double the cell, at Z, is 95 cm⁻¹, moving the atoms mostly perpendicular to c, with 53% of its kinetic energy on Zn, 19% on Ca, 16% on O (10% on O2) and 12% on Mg (12% on Mg3). A mode can be low because its atoms are heavy, so these shares needn't show which atom is held most loosely.", "At 600 K its phonons are strongly damped. Heat then also shifts their frequencies, which is left out, and can change the value by a third or more.", "A separate calculation of its harmonic spectrum, by frozen waves, found no imaginary mode at its own wavevectors.", "The remaining notes are on the crystal's structure and ground state.", "Learned potentials relaxed some other structures of this formula and put them higher, and DFT didn't calculate them, so one may still be lower."]}, "run_times": {"this_property": ["Drawing of randomly displaced supercells: 1 s on 4 vCPUs (AMD EPYC).", "r²SCAN single point, 32 runs: from 11 s (48 atoms, 6 k-points) to 59 s (80 atoms, 4 k-points) on 4 vCPUs (Intel Xeon), summing to 16 min.", "r²SCAN single point, 40 runs: from 4 s (80 atoms, 6 k-points) to 24 s (80 atoms, 2×2×2 k-mesh) on 16 vCPUs, summing to 8.3 min.", "r²SCAN DFPT permittivity and Born charges with their ground state (16 atoms, 64 k-points, further k-points of its own for the field's response): 13 s on 16 vCPUs (Intel Xeon).", "phono3py and FourPhonon, phonon Boltzmann transport with three-phonon scattering and randomly sampled four-phonon processes, after a fit of force constants to given forces (16 atoms, 405 three-phonon q-points): 2.4 min on 16 vCPUs (AMD EPYC).", "Together these used 4.0 vCPU-hours."]}}